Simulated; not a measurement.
{"formula": "Ta2Co2Rh", "space_group": "P4/mbm", "property": "magnetic ordering temperature, exchange couplings and magnons", "method": {"name": "r²SCAN linear response, with a classical Monte Carlo", "program": "The DFT code and UppASD 6.0.2"}, "notes": ["The spins are turned slightly, with all the electrons free to relax, and the energy is mapped on E = −Σ J e·e over pairs of unit vectors, so a positive J favours parallel spins.", "The response is on a k-mesh of 768 points, with 112 empty bands and a smearing of 0.1 eV.", "The Curie–Weiss temperature is much rougher than an ordering temperature, and can have the wrong sign where couplings compete.", "A coupling's neighbours are the number of such pairs that an atom of its first site has, on average.", "The values leave out spin–orbit coupling.", "The remaining notes are on the crystal's structure and ground state.", "r²SCAN puts the magnetic metals Cr, Fe and Co too low in energy beside many of their compounds, so one that has been made can seem unstable, most of all where that element is among its competing phases.", "r²SCAN can give a metal moments that are too large, or that the real one lacks, and can choose the wrong order."], "caution": "Some of these results are doubtful; see the notes after them.", "structure": {"cell": {"a": 6.826, "c": 2.979}, "sites": [["Ta", "4g", 0.1737, 0.6737, 0], ["Co", "4h", 0.373, 0.873, 0.5], ["Rh", "2b", 0, 0, 0.5]], "relaxed_in": "r²SCAN", "starting_structure": "a calculated one from the Alexandria database"}, "values": {"neel_temperature_K": 149, "mean_field_temperature_K": 195, "curie_weiss_temperature_K": 87, "model_keeps_the_order": true, "magnon_bandwidth_meV": 393, "fastest_magnon_speed_km_per_s": 110, "slowest_magnon_speed_km_per_s": 48, "mean_spins_with_what_they_induce_μB": {"Co": 0.35}, "chief_couplings": [{"pair": "Co–Co", "distance_Å": 2.45, "neighbours": 1, "spins": "parallel", "J_meV": -1.8}, {"pair": "Co–Co", "distance_Å": 2.98, "neighbours": 2, "spins": "parallel", "J_meV": 9.7}, {"pair": "Co–Co", "distance_Å": 3.8, "neighbours": 4, "spins": "opposed", "J_meV": -1.2}, {"pair": "Co–Co", "distance_Å": 3.86, "neighbours": 2, "spins": "parallel", "J_meV": -1.0}, {"pair": "Co–Co", "distance_Å": 4.83, "neighbours": 8, "spins": "opposed", "J_meV": -0.9}, {"pair": "Co–Co", "distance_Å": 5.96, "neighbours": 2, "spins": "parallel", "J_meV": 6.2}, {"pair": "Co–Co", "distance_Å": 8.94, "neighbours": 2, "spins": "parallel", "J_meV": 1.6}]}, "ground_state": {"method": "r²SCAN", "program": "dft", "energy_above_hull_meV_per_atom": 65, "magnetic_order": "antiferromagnetic"}, "notes_on_the_results": {"notes": ["In this calculation it is a metal.", "All of one atom's couplings add up to: Co +50.5 meV. In such a sum each counts as positive where it favours this order. The model fades them out between 7 and 14 Å, and each sum is of the faded ones, though the chief couplings are given whole. In the model, parallel spins lie 14 meV per spin above this order, with the structure held.", "In the model this order is stable against every small turn, so no spiral, canting or other order lies lower.", "Moments this small change their size as they turn, which the model leaves out, so the temperatures may be wrong by a factor of two or more.", "The magnons are from linear spin-wave theory without anisotropy. The higher magnons would be broadened by the electrons' spin flips. The model holds these small moments at a fixed size, so its magnons may be far off."]}, "run_times": {"this_property": ["r²SCAN single point (10 atoms, 108 k-points, spin-polarised, light settings): 10 s on 4 vCPUs (AMD EPYC).", "r²SCAN single point with exchange couplings (10 atoms, 768 k-points, spin-polarised): 92 min on 16 vCPUs (Intel Xeon).", "UppASD, classical Heisenberg Monte Carlo temperature scan with the model's ground state and spin waves (4 spins and 698 couplings per cell, supercells of some thousands of spins): 28 s on 16 vCPUs (AMD EPYC).", "Together these used 25 vCPU-hours."]}}